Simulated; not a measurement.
{"material": "amorphous Fe₅₇Ni₂₇Ta₁₆", "nominal_atomic_percent": {"Fe": 57.0, "Ni": 27.0, "Ta": 16.0}, "how_its_cells_were_made": "The learned potential PET-OMat-S 1.0 cooled 4 melts of about 100 atoms (starting temperature 1700 to 1800 K) at 14 to 120 K/ps, with its pressure corrected to DFT's, to 45% of their starting temperature, and then to 300 K in a few ps. VASP, in r²SCAN at one k-point, with collinear spin from a ferromagnetic start, then relaxed each glass's atoms and volume at 0 K. So fast a quench leaves more disorder than a real glass has, and the composition may really crystallise or unmix.", "cell": "Number 3 of 4. One cell's values scatter about the glass's.", "atoms_in_the_cell": {"Fe": 57, "Ni": 27, "Ta": 16}, "structure": {"method": "A learned potential's quench, relaxed in r²SCAN by VASP.", "cubic_cell_side_angstrom": 10.789, "positions_angstrom": {"Fe": [[5.81, 10.67, 10.62], [2.63, 1.1, 8.07], [9.2, 1.02, 9.65], [0.27, 8.71, 6.74], [3.96, 7.86, 5.36], [0.82, 6.2, 3.6], [5.27, 3.82, 2.82], [2.78, 5.61, 5.41], [9.74, 5.51, 10.75], [8.03, 1.6, 5.01], [7.29, 7.1, 3.34], [5.74, 8.36, 9.98], [7.47, 2.1, 2.73], [1.32, 0.23, 1.98], [2.46, 8.93, 2.77], [5.38, 5.85, 4.28], [0.32, 0.2, 7.36], [9.99, 9.56, 8.95], [3.3, 3.03, 4.44], [8.4, 3.39, 8.67], [1.58, 8.0, 4.85], [5.07, 10.08, 5.4], [1.81, 1.49, 5.76], [7.69, 7.11, 0.75], [7.83, 0.44, 1.14], [8.14, 2.87, 0.29], [6.77, 7.02, 8.15], [3.64, 10.62, 1.18], [2.69, 3.36, 6.82], [7.28, 10.08, 4.01], [5.78, 3.74, 10.26], [1.53, 9.16, 0.28], [6.35, 8.99, 1.48], [8.58, 8.93, 2.18], [2.67, 4.48, 2.67], [3.96, 8.28, 0.9], [1.13, 2.11, 3.35], [4.27, 1.49, 6.25], [9.08, 10.16, 6.0], [6.67, 1.61, 9.13], [6.66, 8.25, 5.74], [4.69, 8.43, 7.74], [0.78, 10.28, 4.69], [9.44, 3.0, 3.59], [6.24, 4.6, 8.04], [10.59, 3.28, 10.19], [4.91, 4.05, 5.93], [5.75, 2.06, 1.07], [9.67, 6.67, 2.2], [10.11, 10.29, 0.71], [10.13, 1.82, 1.29], [3.62, 9.96, 9.64], [8.72, 1.33, 7.35], [0.0, 6.33, 6.07], [3.94, 1.71, 10.27], [7.55, 5.28, 9.96], [7.1, 3.9, 4.47]], "Ni": [[4.6, 2.78, 8.24], [5.64, 1.87, 4.42], [1.65, 9.3, 8.67], [3.61, 2.11, 2.14], [9.41, 5.41, 8.0], [8.92, 7.83, 7.1], [1.42, 5.1, 10.25], [8.68, 7.38, 9.38], [2.99, 7.46, 9.65], [6.72, 0.33, 6.39], [3.25, 6.74, 3.22], [1.74, 2.67, 0.9], [1.13, 5.0, 7.62], [2.26, 3.15, 9.29], [0.19, 8.76, 2.56], [5.05, 6.32, 6.69], [3.61, 4.26, 0.39], [2.35, 7.29, 7.2], [10.33, 1.58, 5.4], [4.99, 0.16, 8.1], [8.1, 9.36, 10.55], [9.07, 3.67, 6.12], [6.7, 2.7, 6.72], [9.28, 5.35, 4.12], [10.14, 8.01, 0.33], [5.59, 0.3, 2.61], [5.16, 6.13, 9.89]], "Ta": [[9.63, 0.27, 3.27], [5.15, 6.12, 1.54], [7.39, 9.67, 8.2], [0.07, 4.3, 1.96], [2.76, 9.86, 6.5], [0.66, 4.0, 5.03], [0.16, 2.69, 7.74], [1.1, 0.79, 10.06], [3.3, 0.35, 3.87], [5.04, 8.56, 3.35], [7.73, 4.73, 1.99], [7.74, 5.86, 6.02], [1.62, 6.77, 1.17], [0.43, 7.06, 8.98], [3.49, 5.24, 8.42], [9.49, 8.09, 4.54]]}}, "density": {"method": "The volume that VASP's r²SCAN gave after the learned potential's quench.", "known_error": "Against 31 measured amorphous metals it was 3% high on average, and its root-mean-square error in a change was 9%.", "g_per_cm3": 10.1}}